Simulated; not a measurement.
{"formula": "YAg2Sn2", "space_group": "P4/nmm", "property": "electric field gradients and quadrupole couplings", "method": {"name": "r²SCAN", "program": "dft", "known_error": "In our tests on 74 crystals, 83 quadrupole couplings of various elements lay typically 10% from the measured ones, and within 25% four times in five, though small ones can be far off."}, "notes": ["The gradients are for atoms at rest. Vzz is the tensor's principal value of largest size. A site's number counts its element's sites in the structure's order.", "Spin–orbit coupling is left out, which can move the gradients at and beside Sn. In our tests it moved some heavy elements' by next to nothing, and Bi's in Bi₂Se₃ by over half.", "The remaining notes are on the crystal's structure and ground state.", "r²SCAN puts grey tin, the reference for Sn, about 0.1 eV per atom too far below white tin, the metal (against the real difference in Mehl et al., arXiv:2010.07168). So a metal's formation energy can be about 0.1 eV too high for each Sn atom, as our fit to measured intermetallics also finds, with a wide scatter. That changes its energy above the hull only where elemental Sn is a competing phase."], "caution": "Some of these results are doubtful; see the notes after them.", "values": {"sites": {"Y": {"Vzz_1e21_V_per_m2": 5.04, "asymmetry": 0.0}, "Ag1": {"Vzz_1e21_V_per_m2": -2.68, "asymmetry": 0.0, "Vzz_axis": "along c"}, "Ag2": {"Vzz_1e21_V_per_m2": -5.28, "asymmetry": 0.0, "Vzz_axis": "along c (towards a neighbouring Sn)"}, "Sn1": {"Vzz_1e21_V_per_m2": -10.7, "asymmetry": 0.0}, "Sn2": {"Vzz_1e21_V_per_m2": 1.77, "asymmetry": 0.0}}}, "structure": {"origin_choice": 2, "cell": {"a": 4.391, "c": 12.241}, "sites": [["Y", "2c", 0.25, 0.25, 0.2222], ["Ag", "2a", 0.75, 0.25, 0], ["Ag", "2c", 0.25, 0.25, 0.646], ["Sn", "2b", 0.75, 0.25, 0.5], ["Sn", "2c", 0.25, 0.25, 0.8602]], "relaxed_in": "r²SCAN", "starting_structure": "a guess, made by putting other elements into a known structure and scaling its cell"}, "ground_state": {"method": "r²SCAN", "program": "dft", "energy_above_hull_meV_per_atom": 112, "magnetic_order": "none"}, "notes_on_the_results": {"notes": ["By Löwdin's projections, Ag1's d orbitals hold 9.79 electrons, and dxy + dx²−y² − (dxz + dyz)/2 − dz² is +0.03, with z along the axis of Vzz; Ag2's d orbitals hold 9.77 electrons, and dxy + dx²−y² − (dxz + dyz)/2 − dz² is +0.02, with z along the axis of Vzz. These counts move charge from anions to cations, so they compare only between sites with like neighbours, and to about 0.03 electron. A positive imbalance makes Vzz more positive, but uneven p orbitals, which aren't counted, often outweigh it.", "At Y, Sn1 and Sn2, a coarser mesh of k-points may change the gradient by up to a quarter, or by 0.04 × 10²¹ V/m² where it is small."]}, "run_times": {"this_property": ["r²SCAN single point with electric field gradients, 2 runs (10 atoms): 11 s (800 k-points) and 35 s (1,690 k-points) on 16 vCPUs (Intel Xeon).", "r²SCAN single point (10 atoms, 384 k-points): 49 s on 4 vCPUs (Intel Xeon).", "Together these used 16 vCPU-minutes."]}}